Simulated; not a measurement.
{"formula": "KCuI2Br6", "space_group": "P-1", "property": "effective masses", "method": {"name": "r²SCAN+rVV10 without spin–orbit coupling or phonons, as the bare bands' conductivity masses, averaged over each edge's carriers at 300 K", "program": "The DFT code and BoltzTraP2 26.3.1"}, "notes": ["A carrier's mass is the harmonic mean over directions.", "The distance to the next band is the least at one k-point, among the states within 0.1 eV of the edge.", "Spin–orbit coupling on its heavy atoms can change the masses markedly.", "Coordinates of k are in the reciprocal axes of the conventional cell.", "The remaining notes are on the crystal's structure and ground state.", "r²SCAN+rVV10 puts Cu's and Ag's filled d levels too high, so such a compound's gap is typically 1 to 2 eV too narrow, and can close.", "With spin–orbit coupling a gap in r²SCAN+rVV10 is usually too narrow, so it needn't be nearer the real one than the gap without."], "caution": "Some of these results are doubtful; see the notes after them.", "structure": {"cell": {"a": 6.805, "b": 7.383, "c": 7.984, "alpha": 98.32, "beta": 109.84, "gamma": 109.35}, "sites": [["K", "1a", 0, 0, 0], ["Cu", "1g", 0, 0.5, 0.5], ["I", "2i", 0.3279, 0.7236, 0.1486], ["Br", "2i", 0.1492, 0.7893, 0.4046], ["Br", "2i", 0.185, 0.3322, 0.3899], ["Br", "2i", 0.4613, 0.7042, 0.8761]], "relaxed_in": "r²SCAN+rVV10", "starting_structure": "a calculated one from the Alexandria database"}, "values": {"electron_mass_mₑ": 1.4, "electron_masses_by_direction_mₑ": {"at 2° from [11−1]": 0.69, "at 20° from [1−10]": 1.4, "at 27° from the normal to the bc plane": 25}, "electron_density_of_states_mass_mₑ": 3.1, "effective_density_of_conduction_states_at_300_K_per_cm3": 1.4e+20, "conduction_bottom_at": "near k = (0.32, −0.51, 0.33)", "distance_to_the_next_conduction_band_eV": 2.15, "hole_mass_mₑ": 2.6, "hole_masses_by_direction_mₑ": {"at 13° from the normal to the ac plane": 1.2, "at 9° from the normal to the ab plane": 4.7, "at 10° from a": 6.9}, "hole_density_of_states_mass_mₑ": 5.3, "effective_density_of_valence_states_at_300_K_per_cm3": 3.1e+20, "valence_top_at": "zone-boundary point k = (0.5, 0, 0)", "distance_to_the_next_valence_band_eV": 0.06}, "ground_state": {"method": "r²SCAN+rVV10", "program": "dft", "energy_above_hull_meV_per_atom": 79, "magnetic_order": "none"}, "notes_on_the_results": {"notes": ["HSE06 puts the conduction bottom at zone-boundary point k = (−0.5, 0.5, 0.5), so the electrons' masses may differ from these.", "The gap of these bands, 0.12 eV, is well under HSE06's with spin–orbit coupling, 0.39, so their edges may be other states than the real ones, or have other shapes.", "The remaining notes are on the crystal's structure and ground state.", "Spin–orbit coupling takes the ground state's density of states at the Fermi level from 0.00 to 0.17 per eV per atom."], "on_the_method": {"known_error": "These bands' gap is far from HSE06's, which our tests don't cover, and a light band's mass can then be off by a factor of two or more."}}, "run_times": {"this_property": ["r²SCAN+rVV10 single point with band energies, 6 runs (10 atoms, 80 k-points): from 4 s (bands at 1 k-point) to 36 s (bands at 320 k-points) on 16 vCPUs, summing to 2.3 min.", "BoltzTraP2, band interpolation and Boltzmann transport (10 atoms, 5 bands, 619 irreducible k-points): 8 s on 4 vCPUs (Intel Xeon).", "Together these used 37 vCPU-minutes."]}}